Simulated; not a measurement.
{"formula": "TmNi2B2C", "space_group": "I4/mmm", "property": "sound speeds, the Debye temperature, and rough estimates of the thermal conductivity", "method": {"name": "Christoffel's equation for sound, starting from the crystal as relaxed in r²SCAN", "program": "VASP 6.6.1", "run_in": "r²SCAN", "by_quantity": ["Debye temperature, longitudinal speed of sound, transverse speed of sound: r²SCAN, from the elastic constants"], "in_general": "The elastic constants, from strained cells in the ground state's own method, give the speeds and the Debye temperature. Cahill's model gives the conductivity of a glass, and Slack's formula a rough one for the crystal, with no scattering calculated and the anharmonicity guessed from Poisson's ratio. In our test on 51 measured crystals, with r²SCAN's elastic constants, Slack's was typically off by a factor of 2.6, either way. The ground state's own program gives the stresses. Our own scripts fit the elastic constants to them, and apply the published formulas.", "caveats": ["Our PAW files hold the 4f electrons of Tm in the core, as those of a trivalent ion, so its 4f moments and levels are left out unless a method treats that shell by name."]}, "structure": {"cell": {"a": 3.462, "c": 10.503}, "sites": [["Tm", "2a", 0, 0, 0], ["Ni", "4d", 0, 0.5, 0.25], ["B", "4e", 0, 0, 0.3585], ["C", "2b", 0, 0, 0.5]], "relaxed_in": "r²SCAN", "starting_structure": "a calculated one from the Materials Project"}, "values": {"longitudinal_sound_speed_of_a_polycrystal_in_km/s": 6.11, "shear_sound_speed_of_a_polycrystal_in_km/s": 3.15, "Debye_mean_of_the_sound_speeds_in_km/s": 3.48, "highest_sound_speed_in_any_direction_in_km/s": 6.84, "lowest_sound_speed_in_any_direction_in_km/s": 2.74, "acoustic_impedance_of_a_polycrystal_in_MRayl": 51.6, "Debye_temperature_from_the_elastic_constants_in_K": 474, "least_lattice_thermal_conductivity_at_300_K_by_Cahill's_model_in_W/(m_K)": 1.2, "lattice_thermal_conductivity_at_300_K_by_Slack's_formula_in_W/(m_K)": null}, "notes_on_the_results": {"notes": ["Sound, from the elastic constants by VASP's r²SCAN: in a polycrystal 6.11 km/s lengthwise and 3.15 in shear, from a bulk modulus of 204 GPa, a shear modulus of 83.8 GPa and a density of 8.44 g/cm³. Its acoustic impedance is 51.6 MRayl.", "The three waves' speeds in km/s are 6.05, 4.27 and 2.74 along a; 6.12, 2.74 and 2.74 along c. Over all directions they range from 2.74 to 6.84.", "Debye temperature: 474 K, from a mean speed of 3.48 km/s, which is over the single crystal's directions and weights the slowest waves most.", "Cahill's model gives 1.20 W/(m K) at 300 K for the conductivity that its lattice would have as a glass, which is roughly the least that it could have.", "In r²SCAN it is a metal, whose electrons carry and scatter heat, so Slack's estimate is left out."]}, "run_times": {"this_calculation": ["The learned potential PET-OMat, finite-difference Hessian to precondition DFT's relaxation, 4 runs (6 atoms): 8 to 9 s each on 4 vCPUs (AMD EPYC), summing to 35 s.", "VASP, r²SCAN relaxation in a fixed cell for the elastic constants, 4 runs (6 atoms, 20×20×20 k-mesh, 3 steps): 21 to 63 min each on 32 vCPUs (AMD EPYC), summing to 2.8 h.", "Together these used 89 vCPU-hours."]}}